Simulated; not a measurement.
{"formula": "SrFeAl9", "space_group": "P6_3/mmc", "property": "magnetic ground state among collinear orders", "method": {"name": "r²SCAN", "program": "dft", "known_error": "On metals of V to Ni other than oxides and halides in our tests, it told rightly whether a magnet has a net moment or is an antiferromagnet in 82 of 96, made strong magnets' net moments 14% too large on average, and gave moments to 13 of 22 that have no magnetic order. Its competing phases and elements may have used any of our builds. Put on one zero, their energies agreed within 0.13 meV per atom in nine of ten, but about one magnetic run in fifty ended in another state."}, "notes": ["r²SCAN puts the magnetic metals Cr, Fe and Co too low in energy beside many of their compounds, so one that has been made can seem unstable, most of all where that element is among its competing phases."], "structure": {"cell": {"a": 7.471, "c": 8.149}, "sites": [["Sr", "2b", 0, 0, 0.25], ["Fe", "2c", "1/3", "2/3", 0.25], ["Al", "6h", 0.5213, 0.0426, 0.25], ["Al", "12k", 0.2112, 0.4224, 0.02]], "relaxed_in": "r²SCAN", "starting_structure": "a guess, made by putting other elements into another crystal's structure, and relaxing or resizing it with learned potentials"}, "values": {"magnetic_order": "none", "kind_of_order_is_decided_in_this_method": true, "net_moment_μB_per_formula_unit": 0.0}, "ground_state": {"method": "r²SCAN", "program": "dft", "energy_above_hull_meV_per_atom": 10}, "notes_on_the_results": {"notes": ["No lower state came from starting with parallel or opposed spins."]}}